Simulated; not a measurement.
{"formula": "KLiThS3", "space_group": "Cmcm", "property": "band gap under pressure", "method": {"name": "r²SCAN+rVV10, from cells of slightly less and more volume with the shape and atoms relaxed, at 0 K", "program": "dft", "known_error": "In our tests of r²SCAN on nine mostly stiff crystals without moments, the gap's dE/d ln V was on average 1.0 eV from the measured one and its dE/dP 7 meV per GPa, though a soft crystal's error per GPa can be many times that."}, "notes": ["The slopes leave out spin–orbit coupling, which can change them.", "The remaining notes are on the crystal's structure and ground state.", "The gap in r²SCAN+rVV10 is typically 20 to 30% too narrow, by our tests."], "values": {"gap_slope_with_pressure_meV_per_GPa": -81.6, "gap_slope_with_log_volume_eV": 2.34, "least_direct_gap_slope_with_log_volume_eV": 2.08, "hydrostatic_bulk_modulus_GPa": 28.7}, "structure": {"cell": {"a": 4.178, "b": 13.432, "c": 10.776}, "sites": [["K", "4c", 0, 0.2586, 0.25], ["Li", "4c", 0, 0.5362, 0.25], ["Th", "4a", 0, 0, 0], ["S", "4c", 0, 0.9413, 0.25], ["S", "8f", 0, 0.3721, 0.5608]], "relaxed_in": "r²SCAN+rVV10", "starting_structure": "a calculated one from the Open Quantum Materials Database"}, "ground_state": {"method": "r²SCAN+rVV10", "program": "dft", "energy_above_hull_meV_per_atom": 16, "band_gap_eV": 3.21, "band_gap_with_spin_orbit_eV": 3.17, "magnetic_order": "none"}, "notes_on_the_results": {"notes": ["With 2% less and more volume (steps of 0.02 in ln V), and the shape and atoms relaxed, the pressure changes by +0.60 and −0.55 GPa, which is a bulk modulus of 28.7 GPa. Each 1% of volume changes a by 0.14%, b by 0.74% and c by 0.12%.", "The r²SCAN+rVV10 gap changes by −49 meV when squeezed and by +45 meV when stretched, so dE/d ln V is 2.34 eV and dE/dP is −81.6 meV per GPa.", "The least direct gap changes by −44 meV when squeezed and by +39 meV when stretched, so its dE/d ln V is 2.08 eV and its dE/dP is −72.5 meV per GPa."]}, "run_times": {"this_property": ["r²SCAN+rVV10 relaxation in a fixed cell, 6 runs (12 atoms, 144 k-points): from 4 s (1 step) to 25 s (4 steps) on 16 vCPUs, summing to 76 s.", "r²SCAN+rVV10 single point with band energies (12 atoms, 48 k-points, bands at 33 k-points): 7 s on 4 vCPUs (AMD EPYC).", "r²SCAN+rVV10 single point with band energies, 2 runs (12 atoms, 48 k-points): 4 s (bands at 33 k-points) and 8 s (bands at 32 k-points) on 16 vCPUs.", "Together these used 24 vCPU-minutes."]}}